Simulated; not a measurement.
{"formula": "La4Bi3As", "space_group": "Cmmm", "property": "plasma frequency and Fermi velocity", "method": {"name": "r²SCAN+rVV10", "program": "The DFT code and BoltzTraP2 26.3.1", "known_error": "In our tests on 28 metals, its plasma frequencies missed the measured ones by 13% in the median and were mostly too high, most of all in the magnets Fe and FeSn, at 1.7 and 2.6 times the measured."}, "notes": ["BoltzTraP2 interpolated the bands from 6315 irreducible k-points. The sums over the Fermi surface are at 300 K, without spin–orbit coupling. The plasma frequency is Drude's, unscreened. All electrons are taken to have one mean free path λ, which isn't calculated. Correlations that make electrons heavier are left out."], "caution": "Some of these results are doubtful; see the notes after them.", "structure": {"cell": {"a": 9.23, "b": 13.032, "c": 4.598}, "sites": [["La", "4g", 0.2373, 0, 0], ["La", "4j", 0, 0.2432, 0.5], ["Bi", "2c", 0.5, 0, 0.5], ["Bi", "4e", 0.25, 0.25, 0], ["As", "2d", 0, 0, 0.5]], "relaxed_in": "r²SCAN+rVV10", "starting_structure": "a calculated one from the Alexandria database"}, "values": {"plasma_frequency_eV": 0.92, "rms_fermi_velocity_1e5_m_per_s": 3.76, "resistivity_times_mean_free_path_1e-16_ohm_m2": 236, "lowest_plasma_frequency_eV": 0.85, "highest_plasma_frequency_eV": 1.01, "resistivity_times_mean_free_path_along_best_axis_1e-16_ohm_m2": 198, "resistivity_times_mean_free_path_along_worst_axis_1e-16_ohm_m2": 264}, "ground_state": {"method": "r²SCAN+rVV10", "program": "dft", "energy_above_hull_meV_per_atom": 29, "magnetic_order": "none"}, "notes_on_the_results": {"notes": ["The plasma frequency is 1.01 eV along b, 0.87 along c and 0.85 along a, with a root mean square of 0.92. On their own k-mesh, these sums have 0.079 states per eV and atom at the Fermi level.", "The resistivity times λ is 198 × 10⁻¹⁶ Ω m² along b, 259 along c and 264 along a, with a harmonic mean of 236.", "In this method it has few carriers, whose number rests on a slight overlap of the bands, so these figures are only rough.", "The remaining notes are on the crystal's structure and ground state.", "Spin–orbit coupling takes the ground state's density of states at the Fermi level from 0.08 to 0.13 per eV per atom."]}, "run_times": {"this_property": ["r²SCAN+rVV10 single point with band energies, 13 runs (8 atoms, 168 k-points): from 9 s (bands at 54 k-points) to 75 s (bands at 2,289 k-points) on 16 vCPUs, summing to 7.5 min.", "BoltzTraP2, band interpolation and Boltzmann transport, 5 runs (8 atoms, 6 bands): from 2 s (54 irreducible k-points) to 25 s (2,289 irreducible k-points) on 4 vCPUs (AMD EPYC), summing to 35 s.", "BoltzTraP2, band interpolation and Boltzmann transport (8 atoms, 6 bands, 6,315 irreducible k-points): 4.4 min on 32 vCPUs (AMD EPYC).", "Together these used 4.4 vCPU-hours."]}}